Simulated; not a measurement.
{"formula": "CaSc2O4", "space_group": "Pnma", "property": "barrier to an ion's migration", "of": {"ion": "O", "charge": -2, "mechanism": "vacancy", "path": "the easiest"}, "method": {"name": "HSE06 in a supercell, on paths from nudged elastic bands in the learned potential PET-MAD", "program": "The DFT code, with UPET 0.3.1 and ASE 3.30 for the paths", "known_error": "In our tests on 21 barriers of charged defects in insulators, nearly all of them vacancies, HSE06 missed the measured one by 0.16 eV on average and was too low in 17, where r²SCAN missed by 0.13 eV."}, "notes": ["The barrier is the least energy, above the lowest form of one isolated vacancy, at which the hops that were found join into an endless path. The energy to make the vacancy, its binding to other defects, and zero-point motion are left out.", "The supercell has 84 atoms and repeats every 9.4 Å, with the crystal's lattice held. The vacancy is made by removing O²⁻, against a uniform background charge, so no polaron goes with it. The lattice is r²SCAN's, and HSE06's own could give another barrier. The potential has no notion of charge, so its own energies may be those of another charge.", "The potential's own values come from structures that the learned potential PET-MAD relaxed and DFT didn't. The potential was trained on r²SCAN, and has no notion of charge.", "HSE06 samples the supercell's whole zone with one special k-point.", "An element's sites are numbered in the order in which the structure lists them.", "Fixed settings of the search for hops, unless a run says otherwise: BFGS relaxes the defect's forms to 0.015 eV/Å or for 150 steps, whichever comes first. A band starts with 5 to 9 images between its ends, and has springs of 1 eV/Å² and the improved tangent. FIRE moves it to 0.3 eV/Å or for 25 steps, and then, with its top image climbing and looser limits for the others, to 0.04 eV/Å or for 80 steps. A band that passes a resting place is split there. A top image that hasn't settled is then moved on its own, by BFGS. A hop is given up if its ends relax to other places, if over 0.12 eV/Å is left on its top image, or if an atom jumps over 2.2 Å between images. In a larger cell BFGS relaxes each form and saddle to 0.01 eV/Å or for 110 steps, with a saddle kept from moving along its band. Any band still running 120 minutes into the search is stopped, and so is any relaxation at 180 minutes.", "Fixed settings of DFT's correction of a hop: it takes up to 10 quasi-Newton steps, which start from the potential's force constants and move no atom over 0.2 Å. They end once the next is predicted to change the energy by under 0.02 eV, or 0.06 after the last that is allowed, and that change is added. A saddle whose first forces reach 0.15 eV/Å (rms) is also tested by a step off it, if any step is left. HSE06 takes its own such steps after the semilocal functional's, from that one's geometry and force constants wherever it has settled the cell.", "The remaining notes are on the crystal's structure and ground state.", "The gap in r²SCAN is typically 20 to 30% too narrow, by our tests."], "caution": "Some of these results are doubtful; see the notes after them.", "values": {"barrier_eV": 0.71, "path_crosses_the_crystal": "along b", "hops_calculated_in_DFT": [{"between": "O1 and O1", "length_Å": 2.75, "saddle_above_the_lowest_form_eV": 0.71}, {"between": "O4 and O1", "length_Å": 2.85, "saddle_above_the_lowest_form_eV": 0.81}], "energy_above_the_lowest_form_eV": {"O4": 0.0, "O1": 0.03, "O3": 0.15}, "neighbours_of_the_moving_ion": {"at_the_limiting_saddle": "2 Sc at 1.92 Å and 4 O at 2.67 to 2.93 Å", "nearest_other_atom_there": "Sc at 2.76 Å", "nearest_Sc_there_had_they_not_moved": "1.62 Å", "nearest_Sc_when_it_is_on_its_lattice_site": "3 at 2.09 to 2.15 Å"}, "by_the_learned_potential_alone": {"barrier_without_size_correction_eV": 0.83, "energies_along_the_limiting_hop_without_size_correction_eV": [0.08, 0.25, 0.61, 0.83, 0.61, 0.26, 0.09], "limiting_hop_bows_by_Å": 0.0}}, "structure": {"cell": {"a": 9.44, "b": 3.138, "c": 11.095}, "sites": [["Ca", "4c", 0.2443, 0.25, 0.1527], ["Sc", "4c", 0.0701, 0.25, 0.3876], ["Sc", "4c", 0.0802, 0.25, 0.893], ["O", "4c", 0.08, 0.25, 0.5756], ["O", "4c", 0.2923, 0.25, 0.8281], ["O", "4c", 0.3765, 0.25, 0.524], ["O", "4c", 0.4781, 0.25, 0.284]], "relaxed_in": "r²SCAN", "starting_structure": "a measured one from the Crystallography Open Database"}, "ground_state": {"method": "r²SCAN", "program": "dft", "energy_above_hull_meV_per_atom": 0, "magnetic_order": "none"}, "notes_on_the_results": {"notes": ["As the potential relaxes it in this supercell, without DFT, the vacancy is lowest at O4. It is 0.08 eV higher at O1, 0.19 eV higher at O3 and 0.85 eV higher at O2.", "The barrier isn't corrected for the strain between the defect and its periodic copies, which is often worth 0.1 eV. The potential's correction, from a cell of 168 atoms (13.3 Å), wasn't applied, since its energies, on structures that it relaxed and DFT didn't, shift there against each other by up to 0.09 eV, which for an anion's vacancy may come from a change of its charge in the potential, and not from strain.", "For comparison, r²SCAN by the DFT code puts the limiting saddle 0.76 eV above the same form of the vacancy, in the same supercell, where HSE06 has 0.71. The semilocal functional's forces were already small for the vacancy and the saddle, which it left as the potential had relaxed them.", "On the vacancy as the potential had relaxed it, HSE06 found forces of 0.15 eV/Å (rms), and took 1 step, which moved atoms by up to 0.03 Å. On the saddle as the potential had relaxed it, HSE06 found forces of 0.12 eV/Å (rms), and took 1 step, which moved atoms by up to 0.04 Å.", "HSE06's barrier was sought only for the easiest path. In the semilocal functional, the easiest path takes 0.76 eV, and joining hops into one network in all three directions takes 1.45 eV, by a calculation that rests partly on structures which only the potential relaxed.", "In the supercell the potential has 0.83 eV for the saddle that limits its own easiest path, and on the same structures, with no atom moved, a second potential, PET-OMat, has 1.04 eV.", "The search follows a limited number of forms and hops, and can miss a lower path. Of 18 candidate hops, 9 were followed to a saddle."]}, "run_times": {"this_property": ["HSE06 single point, 9 runs: from 12 s (28 atoms, 12 k-points) to 54 s (83 atoms, 1 k-point, charged cell) on 16 vCPUs (AMD EPYC), summing to 6.2 min.", "r²SCAN single point, 8 runs: from 7 s (28 atoms, 12 k-points) to 48 s (83 atoms, 1 k-point, charged cell) on 4 vCPUs, summing to 4.5 min.", "The learned potential PET-MAD, relaxations and nudged elastic bands for a vacancy's hops (83 atoms, at least 9 paths, minima and saddles relaxed again with 167 atoms): 5.7 min on 16 vCPUs (AMD EPYC).", "The learned potential PET-MAD, finite-difference Hessian to precondition DFT's steps, 5 runs (83 atoms): 78 s to 1.8 min each on 4 vCPUs (AMD EPYC), summing to 8.0 min.", "Together these used 4.0 vCPU-hours."]}}